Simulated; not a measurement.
{"material": "amorphous In₀.₆Pr₀.₄O₁.₅ on 4H-SiC", "family": "amorphous insulators on GaN and silicon carbide", "design": {"channel": "4H-SiC", "host": "In", "guest": "Pr", "share": 0.4, "nitrogen": 0}, "what": "one periodic stack of amorphous In₀.₆Pr₀.₄O₁.₅ and 4H-SiC(0001), with two interfaces", "formula": "In24Pr16C120H24O72Si120", "method": "Quenched from the melt with the learned potential PET-MAD, and partly relaxed in r²SCAN (our DFT code) with the channel's inner planes held. The barriers use this stack's line-up, HSE06 edges for the channel, and dielectric-dependent PBE0 edges for the vibrating glass. The channel is two mirrored halves, whose backs are capped with hydrogen and face each other across a gap.", "check_against_measurements": {"summary": "Barriers for holes were compared with 18 photoemission values from three groups, mostly of simple oxides on GaN. A change of insulator within one group's values was 0.63 eV off, against 1.03 eV for predicting no change, but among the metal oxides alone it was hardly better than predicting no change. Barriers for electrons failed the same check (1.6 eV off, no better than no change), and oxynitrides, the interface's own dipole and the other properties are unchecked.", "properties": {"barrier for holes": {"bar": "missed, with an error in a change of 0.63 eV, where 0.5 was allowed and predicting no change gives 1.03", "least_change_taken_as_resolved": "0.65 eV"}}, "failed": {"barrier for electrons": "an error in a change of 1.63 eV, against a bar of 0.50 and 1.60 for predicting no change"}}, "known_limit": "Against 12 measured cases on GaN and SiC, ten of this method's conduction edges were within about 0.8 eV, as often high as low. MgO's was about 3 eV too low, and that of an oxide of Al and Ti 1.5 eV too high. So a change in the barrier for electrons between insulators was no better than predicting none. Where our DFT code holds a lanthanide's 4f shell in the core, it uses pslibrary's PAW files with an added f projector. That projector was set by agreement with VASP, so a repeat in VASP isn't wholly independent.", "caveats": ["The learned potential treated Pr as La. DFT has Pr with its 4f shell in the core, so the edges leave out any 4f levels.", "By our own rule, a cell is partly crystallised if its cations' strongest Bragg peak is over half a perfect crystal's. Glassy ones have 0.15 to 0.4 of it, and some lie between.", "The hybrid's gaps of these glasses can miss those of real films by about 2 eV either way. Silica's is 9.9 eV against a measured 8.9 (Afanas'ev and Stesmans, 2000), and MgO's barriers on GaN are 2.3 eV for holes and 0.1 for electrons, against a measured 1.2 and 2.8 (Supardan and colleagues, 2019)."], "quench_ps": 13.8, "partly_crystallised": false, "strongest_bragg_peak_of_the_cations": 0.227, "barriers_ev": {"electrons": null, "holes": null}, "r2scan_gap_at_one_k_point_ev": 0.001, "largest_force_left_ev_angstrom": 0.052, "structure_from_learned_potential": {"lattice_angstrom": [[9.228, 5.328, 0.0], [-9.228, 5.328, 0.0], [0.0, 0.0, 46.369]], "sites_fractional": [["Si", 0.0022, 0.4979, 0.5913], ["Si", 0.1707, 0.8331, 0.5914], ["Si", 0.002, 0.9952, 0.5916], ["Si", 0.1677, 0.3293, 0.5913], ["Si", 0.3378, 0.6679, 0.5905], ["Si", 0.3363, 0.1671, 0.5925], ["Si", 0.5011, 0.5009, 0.5919], ["Si", 0.6737, 0.8344, 0.5912], ["Si", 0.501, 0.0003, 0.5922], ["Si", 0.6674, 0.3318, 0.5912], ["Si", 0.8318, 0.6614, 0.5909], ["Si", 0.8381, 0.1651, 0.5896], ["C", 0.1686, 0.6656, 0.5776], ["C", 0.3355, 0.0002, 0.5776], ["C", 0.1679, 0.1634, 0.5779], ["C", 0.3337, 0.4987, 0.5775], ["C", 0.5043, 0.835, 0.5777], ["C", 0.5016, 0.3336, 0.5777], ["C", 0.6679, 0.6655, 0.5771], ["C", 0.8385, 0.9994, 0.5767], ["C", 0.6685, 0.1653, 0.5777], ["C", 0.8352, 0.4969, 0.5773], ["C", 0.0011, 0.8293, 0.5776], ["C", 0.0032, 0.3333, 0.5767], ["Si", 0.1667, 0.6664, 0.537], ["Si", 0.3337, 0.0002, 0.5372], ["Si", 0.1668, 0.166, 0.5373], ["Si", 0.3333, 0.4996, 0.5371], ["Si", 0.5008, 0.8338, 0.5371], ["Si", 0.5001, 0.3334, 0.5373], ["Si", 0.6666, 0.6663, 0.537], ["Si", 0.8344, 0.9997, 0.5366], ["Si", 0.6665, 0.1663, 0.5371], ["Si", 0.8336, 0.4993, 0.5369], ["Si", 0.0001, 0.8327, 0.5371], ["Si", 0.0007, 0.3336, 0.5367], ["C", 0.1667, 0.5, 0.5232], ["C", 0.3333, 0.8333, 0.5232], ["C", 0.1667, 1.0, 0.5232], ["C", 0.3333, 0.3333, 0.5232], ["C", 0.5, 0.6667, 0.5232], ["C", 0.5, 0.1667, 0.5232], ["C", 0.6667, 0.5, 0.5232], ["C", 0.8333, 0.8333, 0.5232], ["C", 0.6667, 1.0, 0.5232], ["C", 0.8333, 0.3333, 0.5232], ["C", 0.0, 0.6667, 0.5232], ["C", 0.0, 0.1667, 0.5232], ["Si", 0.1667, 0.5, 0.4824], ["Si", 0.3333, 0.8333, 0.4824], ["Si", 0.1667, 1.0, 0.4824], ["Si", 0.3333, 0.3333, 0.4824], ["Si", 0.5, 0.6667, 0.4824], ["Si", 0.5, 0.1667, 0.4824], ["Si", 0.6667, 0.5, 0.4824], ["Si", 0.8333, 0.8333, 0.4824], ["Si", 0.6667, 1.0, 0.4824], ["Si", 0.8333, 0.3333, 0.4824], ["Si", 0.0, 0.6667, 0.4824], ["Si", 0.0, 0.1667, 0.4824], ["C", 0.1667, 0.6667, 0.4688], ["C", 0.3333, 0.0, 0.4688], ["C", 0.1667, 0.1667, 0.4688], ["C", 0.3333, 0.5, 0.4688], ["C", 0.5, 0.8333, 0.4688], ["C", 0.5, 0.3333, 0.4688], ["C", 0.6667, 0.6667, 0.4688], ["C", 0.8333, 0.0, 0.4688], ["C", 0.6667, 0.1667, 0.4688], ["C", 0.8333, 0.5, 0.4688], ["C", 0.0, 0.8333, 0.4688], ["C", 0.0, 0.3333, 0.4688], ["Si", 0.1667, 0.6667, 0.4281], ["Si", 0.3333, 0.0, 0.4281], ["Si", 0.1667, 0.1667, 0.4281], ["Si", 0.3333, 0.5, 0.4281], ["Si", 0.5, 0.8333, 0.4281], ["Si", 0.5, 0.3333, 0.4281], ["Si", 0.6667, 0.6667, 0.4281], ["Si", 0.8333, 0.0, 0.4281], ["Si", 0.6667, 0.1667, 0.4281], ["Si", 0.8333, 0.5, 0.4281], ["Si", 0.0, 0.8333, 0.4281], ["Si", 0.0, 0.3333, 0.4281], ["C", 1.0, 0.5, 0.4146], ["C", 0.1667, 0.8333, 0.4146], ["C", 0.0, 0.0, 0.4146], ["C", 0.1667, 0.3333, 0.4146], ["C", 0.3333, 0.6667, 0.4146], ["C", 0.3333, 0.1667, 0.4146], ["C", 0.5, 0.5, 0.4146], ["C", 0.6667, 0.8333, 0.4146], ["C", 0.5, 1.0, 0.4146], ["C", 0.6667, 0.3333, 0.4146], ["C", 0.8333, 0.6667, 0.4146], ["C", 0.8333, 0.1667, 0.4146], ["Si", 1.0, 0.5, 0.3738], ["Si", 0.1667, 0.8333, 0.3738], ["Si", 0.0, 0.0, 0.3738], ["Si", 0.1667, 0.3333, 0.3738], ["Si", 0.3333, 0.6667, 0.3738], ["Si", 0.3333, 0.1667, 0.3738], ["Si", 0.5, 0.5, 0.3738], ["Si", 0.6667, 0.8333, 0.3738], ["Si", 0.5, 1.0, 0.3738], ["Si", 0.6667, 0.3333, 0.3738], ["Si", 0.8333, 0.6667, 0.3738], ["Si", 0.8333, 0.1667, 0.3738], ["C", 0.1667, 0.6667, 0.3602], ["C", 0.3333, 0.0, 0.3602], ["C", 0.1667, 0.1667, 0.3602], ["C", 0.3333, 0.5, 0.3602], ["C", 0.5, 0.8333, 0.3602], ["C", 0.5, 0.3333, 0.3602], ["C", 0.6667, 0.6667, 0.3602], ["C", 0.8333, 0.0, 0.3602], ["C", 0.6667, 0.1667, 0.3602], ["C", 0.8333, 0.5, 0.3602], ["C", 0.0, 0.8333, 0.3602], ["C", 0.0, 0.3333, 0.3602], ["H", 0.1667, 0.6667, 0.3371], ["H", 0.3333, 0.0, 0.3371], ["H", 0.1667, 0.1667, 0.3371], ["H", 0.3333, 0.5, 0.3371], ["H", 0.5, 0.8333, 0.3371], ["H", 0.5, 0.3333, 0.3371], ["H", 0.6667, 0.6667, 0.3371], ["H", 0.8333, 0.0, 0.3371], ["H", 0.6667, 0.1667, 0.3371], ["H", 0.8333, 0.5, 0.3371], ["H", 0.0, 0.8333, 0.3371], ["H", 0.0, 0.3333, 0.3371], ["Si", 0.0062, 0.5072, 0.9994], ["Si", 0.1669, 0.8383, 0.9981], ["Si", 0.9944, 0.9987, 0.9996], ["Si", 0.163, 0.3315, 0.9992], ["Si", 0.3337, 0.6653, 0.9978], ["Si", 0.3284, 0.167, 0.9994], ["Si", 0.4997, 0.5007, 0.0003], ["Si", 0.6672, 0.8341, 0.0004], ["Si", 0.4999, 0.9992, 0.9997], ["Si", 0.6633, 0.3325, 0.9996], ["Si", 0.8343, 0.6652, 0.9982], ["Si", 0.8333, 0.1715, 0.0016], ["C", 0.171, 0.6727, 0.0128], ["C", 0.334, 0.0022, 0.0127], ["C", 0.163, 0.1653, 0.0134], ["C", 0.3319, 0.4995, 0.0131], ["C", 0.4991, 0.8323, 0.0128], ["C", 0.4975, 0.3329, 0.0133], ["C", 0.6683, 0.6675, 0.0131], ["C", 0.8306, 0.0018, 0.0141], ["C", 0.6636, 0.1668, 0.014], ["C", 0.8334, 0.4991, 0.0126], ["C", 0.9987, 0.8327, 0.0128], ["C", 0.0009, 0.3376, 0.0138], ["Si", 0.1677, 0.668, 0.0536], ["Si", 0.3333, 0.0002, 0.0538], ["Si", 0.1661, 0.1664, 0.054], ["Si", 0.3328, 0.5, 0.0538], ["Si", 0.4994, 0.8329, 0.0539], ["Si", 0.4994, 0.333, 0.0541], ["Si", 0.6674, 0.6669, 0.054], ["Si", 0.8329, 0.0001, 0.0544], ["Si", 0.6658, 0.1667, 0.0544], ["Si", 0.8335, 0.4999, 0.0537], ["Si", 0.9999, 0.8329, 0.0536], ["Si", 0.0005, 0.3345, 0.0542], ["C", 0.1667, 0.5, 0.0678], ["C", 0.3333, 0.8333, 0.0678], ["C", 0.1667, 1.0, 0.0678], ["C", 0.3333, 0.3333, 0.0678], ["C", 0.5, 0.6667, 0.0678], ["C", 0.5, 0.1667, 0.0678], ["C", 0.6667, 0.5, 0.0678], ["C", 0.8333, 0.8333, 0.0678], ["C", 0.6667, 1.0, 0.0678], ["C", 0.8333, 0.3333, 0.0678], ["C", 0.0, 0.6667, 0.0678], ["C", 0.0, 0.1667, 0.0678], ["Si", 0.1667, 0.5, 0.1086], ["Si", 0.3333, 0.8333, 0.1086], ["Si", 0.1667, 1.0, 0.1086], ["Si", 0.3333, 0.3333, 0.1086], ["Si", 0.5, 0.6667, 0.1086], ["Si", 0.5, 0.1667, 0.1086], ["Si", 0.6667, 0.5, 0.1086], ["Si", 0.8333, 0.8333, 0.1086], ["Si", 0.6667, 1.0, 0.1086], ["Si", 0.8333, 0.3333, 0.1086], ["Si", 0.0, 0.6667, 0.1086], ["Si", 0.0, 0.1667, 0.1086], ["C", 0.1667, 0.6667, 0.1222], ["C", 0.3333, 0.0, 0.1222], ["C", 0.1667, 0.1667, 0.1222], ["C", 0.3333, 0.5, 0.1222], ["C", 0.5, 0.8333, 0.1222], ["C", 0.5, 0.3333, 0.1222], ["C", 0.6667, 0.6667, 0.1222], ["C", 0.8333, 0.0, 0.1222], ["C", 0.6667, 0.1667, 0.1222], ["C", 0.8333, 0.5, 0.1222], ["C", 0.0, 0.8333, 0.1222], ["C", 0.0, 0.3333, 0.1222], ["Si", 0.1667, 0.6667, 0.1629], ["Si", 0.3333, 0.0, 0.1629], ["Si", 0.1667, 0.1667, 0.1629], ["Si", 0.3333, 0.5, 0.1629], ["Si", 0.5, 0.8333, 0.1629], ["Si", 0.5, 0.3333, 0.1629], ["Si", 0.6667, 0.6667, 0.1629], ["Si", 0.8333, 0.0, 0.1629], ["Si", 0.6667, 0.1667, 0.1629], ["Si", 0.8333, 0.5, 0.1629], ["Si", 0.0, 0.8333, 0.1629], ["Si", 0.0, 0.3333, 0.1629], ["C", 1.0, 0.5, 0.1764], ["C", 0.1667, 0.8333, 0.1764], ["C", 0.0, 0.0, 0.1764], ["C", 0.1667, 0.3333, 0.1764], ["C", 0.3333, 0.6667, 0.1764], ["C", 0.3333, 0.1667, 0.1764], ["C", 0.5, 0.5, 0.1764], ["C", 0.6667, 0.8333, 0.1764], ["C", 0.5, 1.0, 0.1764], ["C", 0.6667, 0.3333, 0.1764], ["C", 0.8333, 0.6667, 0.1764], ["C", 0.8333, 0.1667, 0.1764], ["Si", 1.0, 0.5, 0.2172], ["Si", 0.1667, 0.8333, 0.2172], ["Si", 0.0, 0.0, 0.2172], ["Si", 0.1667, 0.3333, 0.2172], ["Si", 0.3333, 0.6667, 0.2172], ["Si", 0.3333, 0.1667, 0.2172], ["Si", 0.5, 0.5, 0.2172], ["Si", 0.6667, 0.8333, 0.2172], ["Si", 0.5, 1.0, 0.2172], ["Si", 0.6667, 0.3333, 0.2172], ["Si", 0.8333, 0.6667, 0.2172], ["Si", 0.8333, 0.1667, 0.2172], ["C", 0.1667, 0.6667, 0.2308], ["C", 0.3333, 0.0, 0.2308], ["C", 0.1667, 0.1667, 0.2308], ["C", 0.3333, 0.5, 0.2308], ["C", 0.5, 0.8333, 0.2308], ["C", 0.5, 0.3333, 0.2308], ["C", 0.6667, 0.6667, 0.2308], ["C", 0.8333, 0.0, 0.2308], ["C", 0.6667, 0.1667, 0.2308], ["C", 0.8333, 0.5, 0.2308], ["C", 0.0, 0.8333, 0.2308], ["C", 0.0, 0.3333, 0.2308], ["H", 0.1667, 0.6667, 0.2539], ["H", 0.3333, 0.0, 0.2539], ["H", 0.1667, 0.1667, 0.2539], ["H", 0.3333, 0.5, 0.2539], ["H", 0.5, 0.8333, 0.2539], ["H", 0.5, 0.3333, 0.2539], ["H", 0.6667, 0.6667, 0.2539], ["H", 0.8333, 0.0, 0.2539], ["H", 0.6667, 0.1667, 0.2539], ["H", 0.8333, 0.5, 0.2539], ["H", 0.0, 0.8333, 0.2539], ["H", 0.0, 0.3333, 0.2539], ["O", 0.9816, 0.7926, 0.8382], ["O", 0.591, 0.8925, 0.9045], ["O", 0.8493, 0.1649, 0.6244], ["Pr", 0.1057, 0.0171, 0.9267], ["O", 0.8393, 0.6749, 0.6838], ["O", 0.4697, 0.2046, 0.7608], ["O", 0.3195, 0.1642, 0.9638], ["In", 0.1437, 0.4172, 0.7172], ["O", 0.2314, 0.8813, 0.743], ["O", 0.3969, 0.6758, 0.8008], ["O", 0.2477, 0.2713, 0.9089], ["O", 0.0228, 0.0728, 0.8707], ["Pr", 0.2717, 0.1057, 0.7296], ["O", 0.6794, 0.5089, 0.8599], ["O", 0.171, 0.8516, 0.9629], ["O", 0.0379, 0.3462, 0.6766], ["O", 0.8263, 0.6488, 0.6258], ["O", 0.0057, 0.4907, 0.6269], ["O", 0.5026, 0.5059, 0.6264], ["Pr", 0.9383, 0.3901, 0.7778], ["O", 0.9773, 0.9929, 0.9653], ["In", 0.4687, 0.6904, 0.8828], ["In", 0.8798, 0.6816, 0.8782], ["O", 0.6894, 0.8453, 0.6255], ["O", 0.934, 0.2658, 0.7341], ["Pr", 0.21, 0.5699, 0.8364], ["In", 0.9177, 0.5572, 0.7115], ["O", 0.2671, 0.1517, 0.8336], ["O", 0.0575, 0.0012, 0.7794], ["In", 0.5991, 0.5986, 0.8294], ["In", 0.3347, 0.4694, 0.7762], ["O", 0.4665, 0.4077, 0.8035], ["Pr", 0.6496, 0.4748, 0.7667], ["O", 0.8176, 0.8044, 0.9047], ["In", 0.1949, 0.5017, 0.6498], ["O", 0.3541, 0.0672, 0.9011], ["Pr", 0.9539, 0.1019, 0.665], ["O", 0.7501, 0.3694, 0.8043], ["In", 0.0761, 0.2876, 0.8911], ["O", 0.9723, 0.0146, 0.7138], ["O", 0.1537, 0.9295, 0.6812], ["Pr", 0.7791, 0.3323, 0.8525], ["In", 0.4434, 0.18, 0.8062], ["O", 0.5071, 0.9981, 0.9636], ["Pr", 0.4272, 0.3252, 0.8742], ["O", 0.2467, 0.5891, 0.7475], ["In", 0.3561, 0.0397, 0.6573], ["O", 0.3061, 0.5993, 0.6893], ["O", 0.3435, 0.1745, 0.6272], ["In", 0.9629, 0.7776, 0.7914], ["O", 0.8513, 0.1134, 0.7889], ["O", 0.0217, 0.5255, 0.9643], ["O", 0.4576, 0.2111, 0.6903], ["In", 0.2034, 0.7716, 0.7045], ["O", 0.1629, 0.3221, 0.6262], ["O", 0.5095, 0.5605, 0.9101], ["O", 0.1553, 0.325, 0.9645], ["Pr", 0.6036, 0.4517, 0.6632], ["In", 0.5236, 0.0233, 0.8793], ["In", 0.9788, 0.1138, 0.7537], ["O", 0.7823, 0.3947, 0.7408], ["O", 0.409, 0.9208, 0.6889], ["In", 0.3219, 0.4625, 0.9387], ["O", 0.6404, 0.7913, 0.85], ["O", 0.3853, 0.5127, 0.853], ["O", 0.2056, 0.5128, 0.905], ["O", 0.5217, 0.1854, 0.8503], ["In", 0.6811, 0.6758, 0.9393], ["O", 0.5043, 0.5056, 0.965], ["Pr", 0.2142, 0.93, 0.8547], ["O", 0.4952, 0.0, 0.6272], ["In", 0.4666, 0.7074, 0.7284], ["O", 0.1442, 0.3813, 0.7995], ["O", 0.351, 0.7987, 0.8685], ["O", 0.0003, 0.9821, 0.6269], ["Pr", 0.188, 0.7077, 0.9278], ["In", 0.9933, 0.7996, 0.6508], ["Pr", 0.5382, 0.8415, 0.6598], ["O", 0.0189, 0.3406, 0.8513], ["O", 0.0897, 0.8178, 0.8974], ["In", 0.7964, 0.9639, 0.8787], ["O", 0.8801, 0.6889, 0.7462], ["In", 0.8274, 0.3069, 0.6514], ["O", 0.7657, 0.386, 0.6845], ["Pr", 0.0511, 0.1502, 0.8226], ["O", 0.1755, 0.837, 0.6265], ["O", 0.7358, 0.7044, 0.7947], ["Pr", 0.8531, 0.3678, 0.9328], ["Pr", 0.6451, 0.1635, 0.7169], ["O", 0.0872, 0.6623, 0.7949], ["O", 0.7072, 0.0706, 0.8515], ["O", 0.6411, 0.1846, 0.911], ["In", 0.698, 0.0146, 0.9405], ["O", 0.6714, 0.3327, 0.6265], ["O", 0.3974, 0.9581, 0.808], ["Pr", 0.6141, 0.9225, 0.8065], ["O", 0.8776, 0.145, 0.9105], ["O", 0.7366, 0.0983, 0.6774], ["In", 0.4753, 0.151, 0.9404], ["O", 0.6681, 0.8346, 0.9645], ["O", 0.6402, 0.7806, 0.6997], ["In", 0.8235, 0.7975, 0.7176], ["O", 0.2035, 0.2864, 0.7422], ["O", 0.5209, 0.8879, 0.754], ["O", 0.3341, 0.6576, 0.9624], ["O", 0.4944, 0.5404, 0.7433], ["O", 0.3432, 0.6737, 0.6257], ["O", 0.9112, 0.5089, 0.8913], ["In", 0.3001, 0.7924, 0.7752], ["O", 0.8305, 0.6542, 0.963], ["O", 0.6533, 0.3238, 0.9641], ["O", 0.8308, 0.1832, 0.9668]]}, "structure_after_r2scan": {"lattice_angstrom": [[9.228, 5.328, 0.0], [-9.228, 5.328, 0.0], [0.0, 0.0, 46.369]], "sites_fractional": [["Si", 0.0024, 0.499, 0.5917], ["Si", 0.17, 0.834, 0.5921], ["Si", 0.0013, 0.9964, 0.5921], ["Si", 0.1672, 0.3295, 0.5918], ["Si", 0.3376, 0.6693, 0.591], ["Si", 0.3365, 0.1689, 0.5928], ["Si", 0.4997, 0.5021, 0.5922], ["Si", 0.6736, 0.8357, 0.5922], ["Si", 0.5007, 0.0014, 0.5926], ["Si", 0.6671, 0.3327, 0.5914], ["Si", 0.8308, 0.6616, 0.5913], ["Si", 0.8373, 0.1657, 0.59], ["C", 0.1678, 0.6663, 0.578], ["C", 0.3342, 0.0001, 0.578], ["C", 0.1669, 0.1632, 0.5781], ["C", 0.3318, 0.4987, 0.5777], ["C", 0.5034, 0.8351, 0.5781], ["C", 0.5008, 0.3341, 0.5779], ["C", 0.6665, 0.6658, 0.5775], ["C", 0.837, 0.9992, 0.5771], ["C", 0.6672, 0.1653, 0.5779], ["C", 0.8343, 0.4969, 0.5775], ["C", 0.9997, 0.8293, 0.5781], ["C", 0.0019, 0.3332, 0.577], ["Si", 0.167, 0.6669, 0.5372], ["Si", 0.3339, 0.0006, 0.5374], ["Si", 0.167, 0.1663, 0.5373], ["Si", 0.3333, 0.5, 0.5372], ["Si", 0.5013, 0.8343, 0.5373], ["Si", 0.5005, 0.334, 0.5373], ["Si", 0.6669, 0.667, 0.5372], ["Si", 0.8345, 0.0, 0.5369], ["Si", 0.6667, 0.1666, 0.5372], ["Si", 0.8339, 0.4997, 0.537], ["Si", 0.0003, 0.8331, 0.5373], ["Si", 0.001, 0.3341, 0.5368], ["C", 0.1667, 0.5, 0.5232], ["C", 0.3333, 0.8333, 0.5232], ["C", 0.1667, 1.0, 0.5232], ["C", 0.3333, 0.3333, 0.5232], ["C", 0.5, 0.6667, 0.5232], ["C", 0.5, 0.1667, 0.5232], ["C", 0.6667, 0.5, 0.5232], ["C", 0.8333, 0.8333, 0.5232], ["C", 0.6667, 1.0, 0.5232], ["C", 0.8333, 0.3333, 0.5232], ["C", 0.0, 0.6667, 0.5232], ["C", 0.0, 0.1667, 0.5232], ["Si", 0.1667, 0.5, 0.4824], ["Si", 0.3333, 0.8333, 0.4824], ["Si", 0.1667, 1.0, 0.4824], ["Si", 0.3333, 0.3333, 0.4824], ["Si", 0.5, 0.6667, 0.4824], ["Si", 0.5, 0.1667, 0.4824], ["Si", 0.6667, 0.5, 0.4824], ["Si", 0.8333, 0.8333, 0.4824], ["Si", 0.6667, 1.0, 0.4824], ["Si", 0.8333, 0.3333, 0.4824], ["Si", 0.0, 0.6667, 0.4824], ["Si", 0.0, 0.1667, 0.4824], ["C", 0.1667, 0.6667, 0.4688], ["C", 0.3333, 0.0, 0.4688], ["C", 0.1667, 0.1667, 0.4688], ["C", 0.3333, 0.5, 0.4688], ["C", 0.5, 0.8333, 0.4688], ["C", 0.5, 0.3333, 0.4688], ["C", 0.6667, 0.6667, 0.4688], ["C", 0.8333, 0.0, 0.4688], ["C", 0.6667, 0.1667, 0.4688], ["C", 0.8333, 0.5, 0.4688], ["C", 0.0, 0.8333, 0.4688], ["C", 0.0, 0.3333, 0.4688], ["Si", 0.1667, 0.6667, 0.4281], ["Si", 0.3333, 0.0, 0.4281], ["Si", 0.1667, 0.1667, 0.4281], ["Si", 0.3333, 0.5, 0.4281], ["Si", 0.5, 0.8333, 0.4281], ["Si", 0.5, 0.3333, 0.4281], ["Si", 0.6667, 0.6667, 0.4281], ["Si", 0.8333, 0.0, 0.4281], ["Si", 0.6667, 0.1667, 0.4281], ["Si", 0.8333, 0.5, 0.4281], ["Si", 0.0, 0.8333, 0.4281], ["Si", 0.0, 0.3333, 0.4281], ["C", 1.0, 0.5, 0.4146], ["C", 0.1667, 0.8333, 0.4146], ["C", 0.0, 0.0, 0.4146], ["C", 0.1667, 0.3333, 0.4146], ["C", 0.3333, 0.6667, 0.4146], ["C", 0.3333, 0.1667, 0.4146], ["C", 0.5, 0.5, 0.4146], ["C", 0.6667, 0.8333, 0.4146], ["C", 0.5, 1.0, 0.4146], ["C", 0.6667, 0.3333, 0.4146], ["C", 0.8333, 0.6667, 0.4146], ["C", 0.8333, 0.1667, 0.4146], ["Si", 1.0, 0.5, 0.3738], ["Si", 0.1667, 0.8333, 0.3738], ["Si", 0.0, 0.0, 0.3738], ["Si", 0.1667, 0.3333, 0.3738], ["Si", 0.3333, 0.6667, 0.3738], ["Si", 0.3333, 0.1667, 0.3738], ["Si", 0.5, 0.5, 0.3738], ["Si", 0.6667, 0.8333, 0.3738], ["Si", 0.5, 1.0, 0.3738], ["Si", 0.6667, 0.3333, 0.3738], ["Si", 0.8333, 0.6667, 0.3738], ["Si", 0.8333, 0.1667, 0.3738], ["C", 0.1667, 0.6667, 0.3602], ["C", 0.3333, 0.0, 0.3602], ["C", 0.1667, 0.1667, 0.3602], ["C", 0.3333, 0.5, 0.3602], ["C", 0.5, 0.8333, 0.3602], ["C", 0.5, 0.3333, 0.3602], ["C", 0.6667, 0.6667, 0.3602], ["C", 0.8333, 0.0, 0.3602], ["C", 0.6667, 0.1667, 0.3602], ["C", 0.8333, 0.5, 0.3602], ["C", 0.0, 0.8333, 0.3602], ["C", 0.0, 0.3333, 0.3602], ["H", 0.1667, 0.6667, 0.3371], ["H", 0.3333, 0.0, 0.3371], ["H", 0.1667, 0.1667, 0.3371], ["H", 0.3333, 0.5, 0.3371], ["H", 0.5, 0.8333, 0.3371], ["H", 0.5, 0.3333, 0.3371], ["H", 0.6667, 0.6667, 0.3371], ["H", 0.8333, 0.0, 0.3371], ["H", 0.6667, 0.1667, 0.3371], ["H", 0.8333, 0.5, 0.3371], ["H", 0.0, 0.8333, 0.3371], ["H", 0.0, 0.3333, 0.3371], ["Si", 0.0037, 0.5084, 0.9991], ["Si", 0.1667, 0.8391, 0.9975], ["Si", 0.9939, 0.9995, 0.9994], ["Si", 0.1627, 0.3315, 0.9996], ["Si", 0.3313, 0.6665, 0.9972], ["Si", 0.33, 0.1681, 0.9993], ["Si", 0.4981, 0.5002, 0.9997], ["Si", 0.6654, 0.8323, 0.0007], ["Si", 0.5021, 0.002, 0.9991], ["Si", 0.6671, 0.3354, 0.9994], ["Si", 0.8326, 0.6667, 0.9981], ["Si", 0.8336, 0.1716, 0.0015], ["C", 0.1688, 0.6722, 0.0127], ["C", 0.3339, 0.0018, 0.0125], ["C", 0.1629, 0.1643, 0.0136], ["C", 0.3305, 0.4998, 0.013], ["C", 0.4973, 0.8325, 0.0125], ["C", 0.4981, 0.3332, 0.0131], ["C", 0.6655, 0.6658, 0.0134], ["C", 0.8292, 0.0006, 0.0141], ["C", 0.6643, 0.1677, 0.0141], ["C", 0.8327, 0.5008, 0.0131], ["C", 0.9978, 0.8325, 0.0128], ["C", 0.9998, 0.3378, 0.0138], ["Si", 0.1678, 0.6684, 0.0534], ["Si", 0.3337, 0.0004, 0.0535], ["Si", 0.1665, 0.1665, 0.054], ["Si", 0.3331, 0.5006, 0.0537], ["Si", 0.4993, 0.8333, 0.0536], ["Si", 0.5, 0.3334, 0.0538], ["Si", 0.6671, 0.6667, 0.054], ["Si", 0.833, 0.0003, 0.0544], ["Si", 0.6663, 0.1671, 0.0543], ["Si", 0.8338, 0.5006, 0.0537], ["Si", 0.0001, 0.8333, 0.0535], ["Si", 0.0006, 0.335, 0.0541], ["C", 0.1667, 0.5, 0.0678], ["C", 0.3333, 0.8333, 0.0678], ["C", 0.1667, 1.0, 0.0678], ["C", 0.3333, 0.3333, 0.0678], ["C", 0.5, 0.6667, 0.0678], ["C", 0.5, 0.1667, 0.0678], ["C", 0.6667, 0.5, 0.0678], ["C", 0.8333, 0.8333, 0.0678], ["C", 0.6667, 1.0, 0.0678], ["C", 0.8333, 0.3333, 0.0678], ["C", 0.0, 0.6667, 0.0678], ["C", 0.0, 0.1667, 0.0678], ["Si", 0.1667, 0.5, 0.1086], ["Si", 0.3333, 0.8333, 0.1086], ["Si", 0.1667, 1.0, 0.1086], ["Si", 0.3333, 0.3333, 0.1086], ["Si", 0.5, 0.6667, 0.1086], ["Si", 0.5, 0.1667, 0.1086], ["Si", 0.6667, 0.5, 0.1086], ["Si", 0.8333, 0.8333, 0.1086], ["Si", 0.6667, 1.0, 0.1086], ["Si", 0.8333, 0.3333, 0.1086], ["Si", 0.0, 0.6667, 0.1086], ["Si", 0.0, 0.1667, 0.1086], ["C", 0.1667, 0.6667, 0.1222], ["C", 0.3333, 0.0, 0.1222], ["C", 0.1667, 0.1667, 0.1222], ["C", 0.3333, 0.5, 0.1222], ["C", 0.5, 0.8333, 0.1222], ["C", 0.5, 0.3333, 0.1222], ["C", 0.6667, 0.6667, 0.1222], ["C", 0.8333, 0.0, 0.1222], ["C", 0.6667, 0.1667, 0.1222], ["C", 0.8333, 0.5, 0.1222], ["C", 0.0, 0.8333, 0.1222], ["C", 0.0, 0.3333, 0.1222], ["Si", 0.1667, 0.6667, 0.1629], ["Si", 0.3333, 0.0, 0.1629], ["Si", 0.1667, 0.1667, 0.1629], ["Si", 0.3333, 0.5, 0.1629], ["Si", 0.5, 0.8333, 0.1629], ["Si", 0.5, 0.3333, 0.1629], ["Si", 0.6667, 0.6667, 0.1629], ["Si", 0.8333, 0.0, 0.1629], ["Si", 0.6667, 0.1667, 0.1629], ["Si", 0.8333, 0.5, 0.1629], ["Si", 0.0, 0.8333, 0.1629], ["Si", 0.0, 0.3333, 0.1629], ["C", 1.0, 0.5, 0.1764], ["C", 0.1667, 0.8333, 0.1764], ["C", 0.0, 0.0, 0.1764], ["C", 0.1667, 0.3333, 0.1764], ["C", 0.3333, 0.6667, 0.1764], ["C", 0.3333, 0.1667, 0.1764], ["C", 0.5, 0.5, 0.1764], ["C", 0.6667, 0.8333, 0.1764], ["C", 0.5, 1.0, 0.1764], ["C", 0.6667, 0.3333, 0.1764], ["C", 0.8333, 0.6667, 0.1764], ["C", 0.8333, 0.1667, 0.1764], ["Si", 1.0, 0.5, 0.2172], ["Si", 0.1667, 0.8333, 0.2172], ["Si", 0.0, 0.0, 0.2172], ["Si", 0.1667, 0.3333, 0.2172], ["Si", 0.3333, 0.6667, 0.2172], ["Si", 0.3333, 0.1667, 0.2172], ["Si", 0.5, 0.5, 0.2172], ["Si", 0.6667, 0.8333, 0.2172], ["Si", 0.5, 1.0, 0.2172], ["Si", 0.6667, 0.3333, 0.2172], ["Si", 0.8333, 0.6667, 0.2172], ["Si", 0.8333, 0.1667, 0.2172], ["C", 0.1667, 0.6667, 0.2308], ["C", 0.3333, 0.0, 0.2308], ["C", 0.1667, 0.1667, 0.2308], ["C", 0.3333, 0.5, 0.2308], ["C", 0.5, 0.8333, 0.2308], ["C", 0.5, 0.3333, 0.2308], ["C", 0.6667, 0.6667, 0.2308], ["C", 0.8333, 0.0, 0.2308], ["C", 0.6667, 0.1667, 0.2308], ["C", 0.8333, 0.5, 0.2308], ["C", 0.0, 0.8333, 0.2308], ["C", 0.0, 0.3333, 0.2308], ["H", 0.1667, 0.6667, 0.2539], ["H", 0.3333, 0.0, 0.2539], ["H", 0.1667, 0.1667, 0.2539], ["H", 0.3333, 0.5, 0.2539], ["H", 0.5, 0.8333, 0.2539], ["H", 0.5, 0.3333, 0.2539], ["H", 0.6667, 0.6667, 0.2539], ["H", 0.8333, 0.0, 0.2539], ["H", 0.6667, 0.1667, 0.2539], ["H", 0.8333, 0.5, 0.2539], ["H", 0.0, 0.8333, 0.2539], ["H", 0.0, 0.3333, 0.2539], ["O", 0.9866, 0.7968, 0.8378], ["O", 0.5834, 0.906, 0.9049], ["O", 0.8467, 0.1652, 0.6248], ["Pr", 0.1213, 0.0294, 0.9284], ["O", 0.8304, 0.6769, 0.684], ["O", 0.4596, 0.2141, 0.7601], ["O", 0.3248, 0.1665, 0.9638], ["In", 0.1456, 0.4276, 0.7171], ["O", 0.2158, 0.8876, 0.7444], ["O", 0.3929, 0.6867, 0.8014], ["O", 0.2403, 0.2727, 0.9079], ["O", 0.0088, 0.079, 0.8679], ["Pr", 0.2664, 0.1149, 0.7283], ["O", 0.6704, 0.52, 0.8603], ["O", 0.1689, 0.8523, 0.9625], ["O", 0.039, 0.3465, 0.6772], ["O", 0.8226, 0.6462, 0.6263], ["O", 0.0056, 0.4925, 0.6275], ["O", 0.4954, 0.5063, 0.6267], ["Pr", 0.9129, 0.3811, 0.78], ["O", 0.9734, 0.9926, 0.9652], ["In", 0.4673, 0.7051, 0.8815], ["In", 0.8752, 0.6959, 0.8776], ["O", 0.6872, 0.8459, 0.6267], ["O", 0.9387, 0.2857, 0.736], ["Pr", 0.1971, 0.5788, 0.8348], ["In", 0.9103, 0.5594, 0.7122], ["O", 0.2655, 0.1674, 0.834], ["O", 0.0422, 0.0077, 0.7806], ["In", 0.5864, 0.6059, 0.8285], ["In", 0.3283, 0.4812, 0.7756], ["O", 0.4578, 0.4186, 0.803], ["Pr", 0.6393, 0.4831, 0.7658], ["O", 0.797, 0.8073, 0.9038], ["In", 0.196, 0.5013, 0.6497], ["O", 0.3515, 0.0601, 0.9044], ["Pr", 0.9477, 0.1029, 0.6647], ["O", 0.7055, 0.3427, 0.8054], ["In", 0.0676, 0.2853, 0.8882], ["O", 0.9725, 0.0244, 0.7139], ["O", 0.1477, 0.9372, 0.6815], ["Pr", 0.7645, 0.3422, 0.8553], ["In", 0.4518, 0.1961, 0.806], ["O", 0.517, 0.0086, 0.9632], ["Pr", 0.421, 0.3359, 0.8731], ["O", 0.2478, 0.6056, 0.7467], ["In", 0.3503, 0.0387, 0.6571], ["O", 0.3139, 0.6002, 0.6888], ["O", 0.3432, 0.1764, 0.6275], ["In", 0.9604, 0.7829, 0.7908], ["O", 0.8421, 0.121, 0.7891], ["O", 0.0117, 0.5272, 0.9644], ["O", 0.4547, 0.2163, 0.6906], ["In", 0.1934, 0.779, 0.7054], ["O", 0.1607, 0.3198, 0.6267], ["O", 0.4906, 0.5688, 0.9102], ["O", 0.1528, 0.3195, 0.9652], ["Pr", 0.607, 0.4542, 0.6616], ["In", 0.5184, 0.0372, 0.8813], ["In", 0.9738, 0.1244, 0.753], ["O", 0.7734, 0.3992, 0.7422], ["O", 0.4034, 0.9254, 0.6904], ["In", 0.307, 0.4654, 0.9385], ["O", 0.6308, 0.8021, 0.8484], ["O", 0.3701, 0.5189, 0.8539], ["O", 0.1489, 0.4826, 0.911], ["O", 0.5045, 0.1867, 0.8519], ["In", 0.6715, 0.6676, 0.9384], ["O", 0.4963, 0.5017, 0.9645], ["Pr", 0.2156, 0.9449, 0.8541], ["O", 0.4934, 0.001, 0.6279], ["In", 0.4663, 0.7255, 0.728], ["O", 0.1357, 0.3914, 0.7986], ["O", 0.3263, 0.7906, 0.8716], ["O", 0.9979, 0.9836, 0.6275], ["Pr", 0.1655, 0.7059, 0.9247], ["In", 0.9889, 0.8012, 0.6507], ["Pr", 0.5321, 0.8444, 0.6599], ["O", 0.0015, 0.3504, 0.8503], ["O", 0.0807, 0.8361, 0.8974], ["In", 0.7864, 0.9722, 0.8772], ["O", 0.8702, 0.6927, 0.7462], ["In", 0.8278, 0.3096, 0.6515], ["O", 0.7657, 0.3873, 0.6851], ["Pr", 0.0521, 0.1629, 0.8203], ["O", 0.1732, 0.8379, 0.6274], ["O", 0.7358, 0.6973, 0.7959], ["Pr", 0.8669, 0.3628, 0.9311], ["Pr", 0.6334, 0.1703, 0.7155], ["O", 0.0745, 0.6549, 0.7952], ["O", 0.6934, 0.0804, 0.8522], ["O", 0.644, 0.2362, 0.9057], ["In", 0.7062, 0.0055, 0.9415], ["O", 0.6696, 0.3326, 0.6268], ["O", 0.3828, 0.9621, 0.8095], ["Pr", 0.6023, 0.9394, 0.8064], ["O", 0.8672, 0.1478, 0.91], ["O", 0.7307, 0.1012, 0.6774], ["In", 0.4908, 0.1682, 0.9402], ["O", 0.6625, 0.8258, 0.965], ["O", 0.6431, 0.8044, 0.7005], ["In", 0.8213, 0.8059, 0.717], ["O", 0.203, 0.2941, 0.7425], ["O", 0.5156, 0.9029, 0.7552], ["O", 0.3248, 0.6581, 0.9619], ["O", 0.4954, 0.5607, 0.744], ["O", 0.3431, 0.6769, 0.6263], ["O", 0.9147, 0.531, 0.893], ["In", 0.291, 0.7981, 0.775], ["O", 0.8251, 0.6583, 0.9631], ["O", 0.6671, 0.3311, 0.9641], ["O", 0.8317, 0.1806, 0.9667]]}, "definitions": "The barrier for holes is the channel's valence edge less the insulator's, and that for electrons is the insulator's conduction edge less the channel's. By our own rule, the glass's valence edge passes over one filled level for every 20 anions, which in oxides usually puts it 0.2 to 0.7 eV under the highest, and with nitrogen can put it further. Its conduction edge passes over up to as many empty levels that are spread over fewer than ten atoms.", "notes_on_the_results": {"why_null": "Most of this design's stacks have no gap, so charge can cross their interfaces and pin the line-up. The mean barriers are left null, as are those of each stack with no gap."}, "run_times": ["r²SCAN and HSE06 on the channel's crystal in our DFT code (8 atoms): 8 s on 16 vCPUs (Intel Xeon).", "melt, quench and vibrations of the glass with PET-MAD, 6 runs (105 atoms): 1,706 to 2,085 s each on 4 vCPUs (AMD EPYC).", "r²SCAN relaxation of the glass in our DFT code, 6 runs (105 atoms): 216 to 1,090 s each on 16 vCPUs (AMD EPYC, Intel Xeon).", "levels of the glass in our DFT code, once with HSE06 and twice with dielectric-dependent PBE0, 6 runs (105 atoms): 277 to 607 s each on 16 vCPUs (AMD EPYC, Intel Xeon).", "melt and quench of the insulator on the channel with PET-MAD, 10 runs (280 atoms): 683 to 3,486 s each on 16 vCPUs (AMD EPYC, Intel Xeon).", "r²SCAN relaxation of the stack in our DFT code, 10 runs (376 atoms): 367 to 874 s each on 16 vCPUs (AMD EPYC, Intel Xeon)."]}